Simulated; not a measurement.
{"formula": "Ca6Pt2N", "space_group": "P2_1/c", "property": "electric field gradients and quadrupole couplings", "method": {"name": "r²SCAN", "program": "dft", "known_error": "In our tests on 74 crystals, 83 quadrupole couplings of various elements lay typically 10% from the measured ones, and within 25% four times in five, though small ones can be far off."}, "notes": ["The gradients are for atoms at rest. Vzz is the tensor's principal value of largest size. A coupling is the size of eQVzz/h, for the isotope's tabulated quadrupole moment Q (Stone, IAEA, INDC(NDS)-0833, 2021). A site's number counts its element's sites in the structure's order.", "Spin–orbit coupling is left out, which can move the gradients at and beside Pt. In our tests it moved some heavy elements' by next to nothing, and Bi's in Bi₂Se₃ by over half."], "caution": "Some of these results are doubtful; see the notes after them.", "values": {"sites": {"Ca1": {"Vzz_1e21_V_per_m2": -3.53, "asymmetry": 0.95, "isotope": "43Ca", "quadrupole_coupling_size_MHz": 3.49, "highest_NQR_line_MHz": 0.675}, "Ca2": {"Vzz_1e21_V_per_m2": -4.15, "asymmetry": 0.79, "isotope": "43Ca", "quadrupole_coupling_size_MHz": 4.09, "highest_NQR_line_MHz": 0.818}, "Ca3": {"Vzz_1e21_V_per_m2": -3.63, "asymmetry": 0.44, "isotope": "43Ca", "quadrupole_coupling_size_MHz": 3.58, "highest_NQR_line_MHz": 0.752}, "Pt": {"Vzz_1e21_V_per_m2": null}, "N": {"Vzz_1e21_V_per_m2": 1.12, "asymmetry": 0.24, "Vzz_axis": "towards a neighbouring Ca", "isotope": "14N", "quadrupole_coupling_size_MHz": 0.554, "highest_NQR_line_MHz": 0.449}}}, "structure": {"cell": {"a": 6.589, "b": 7.535, "c": 11.341, "beta": 124.73}, "sites": [["Ca", "4e", 0.1256, 0.0355, 0.2409], ["Ca", "4e", 0.2073, 0.708, 0.0575], ["Ca", "4e", 0.3611, 0.1537, 0.0572], ["Pt", "4e", 0.285, 0.1056, 0.7479], ["N", "2a", 0, 0, 0]], "relaxed_in": "r²SCAN", "starting_structure": "a calculated one from the Alexandria database"}, "ground_state": {"method": "r²SCAN", "program": "dft", "energy_above_hull_meV_per_atom": 23, "magnetic_order": "none"}, "notes_on_the_results": {"notes": ["In 10²¹ V/m², Vzz comes out as +11.7 (asymmetry 0.58) at Pt. That isn't given as a value, since it's what is left of large parts that cancel, on which our codes have disagreed.", "By Löwdin's projections, N's p orbital along the axis of Vzz holds 1.44 electrons, and the two across it 1.47 each on average. These counts move charge from anions to cations, so they compare only between sites with like neighbours, and to about 0.03 electron. In our tests an imbalance of under 0.2 electron followed the gradient poorly.", "At Ca1, Ca2 and Ca3, a coarser mesh of k-points may change the gradient by up to a quarter, or by 0.04 × 10²¹ V/m² where it is small.", "Where the asymmetry is near 1, Vzz's sign and axis say little."]}, "run_times": {"this_property": ["r²SCAN single point with electric field gradients, 2 runs (18 atoms): 17 s (200 k-points) and 34 s (420 k-points) on 16 vCPUs.", "r²SCAN single point (18 atoms, 200 k-points): 29 s on 16 vCPUs (AMD EPYC).", "Together these used 21 vCPU-minutes."]}}